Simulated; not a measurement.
{"formula": "Tl5Se2Cl", "space_group": "P4/ncc", "property": "relaxed structure and formation energy", "method": {"name": "r²SCAN+rVV10", "program": "our DFT code"}, "notes": ["A learned potential took the relaxation's first steps, and DFT finished it. No distortion of lower symmetry was looked for, except any that an order of spins or orbitals brings, so the crystal may be unstable against one.", "The values with spin–orbit coupling rest on a further run, with no atom moved. All the others leave it out. In our tests on six compounds, our DFT code and VASP differed by 0.01 eV per atom on average in the coupling's effect on the formation energy.", "The hull is built from a list of measured and predicted phases of these elements, in the same method. Most of those were relaxed by a learned potential and then loosely by DFT, which in a few left the potential's cell as it was.", "Without spin–orbit coupling, which lowers free atoms of Tl, Pb, Bi and Po, the cohesive energy is too high.", "A label such as Tl1 counts that element's sites, in the structure's order.", "The formation energy is relative to hcp Tl, trigonal Se and Cl₂ molecules.", "Without spin–orbit coupling, a narrow gap in r²SCAN+rVV10 of a compound of Sb, Te, Hg or Tl can be too wide as well as too narrow.", "With spin–orbit coupling a gap in r²SCAN+rVV10 is usually too narrow, so it needn't be nearer the real one than the gap without."], "caution": "Some of these results are doubtful; see the notes after them.", "structure": {"origin_choice": 2, "cell": {"a": 8.562, "c": 12.789}, "sites": [["Tl", "4c", 0.25, 0.25, 0.202], ["Tl", "16g", 0.0866, 0.6187, 0.1025], ["Se", "8f", 0.0913, 0.9087, 0.25], ["Cl", "4c", 0.25, 0.25, 0.4505]], "relaxed_in": "r²SCAN+rVV10", "before_relaxation": {"source": "a calculated one from the Materials Project", "space_group": "P4/ncc", "origin_choice": 2, "cell": {"a": 8.684, "c": 12.99}, "sites": [["Tl", "4c", 0.25, 0.25, 0.2049], ["Tl", "16g", 0.085, 0.6205, 0.1046], ["Se", "8f", 0.0898, 0.9102, 0.25], ["Cl", "4c", 0.25, 0.25, 0.4544]]}}, "values": {"formation_energy_eV_per_atom": -0.634, "energy_above_hull_meV_per_atom": 0, "cohesive_energy_eV_per_atom": 2.94, "band_gap_eV": 0.56, "gap_is_direct": true, "least_direct_gap_eV": 0.56, "density_g_per_cm3": 8.61, "volume_Å3_per_atom": 29.3, "magnetic_order": "none", "formation_energy_with_spin_orbit_eV_per_atom": -0.56, "band_gap_with_spin_orbit_eV": 0.41, "least_direct_gap_with_spin_orbit_eV": 0.41, "dimensions_of_bonding": 3, "is_polar": false, "nearest_neighbours_Å": {"Tl–Se": 3.02, "Tl–Cl": 3.17}, "neighbours": {"Tl1": "2 Cl at 3.18 and 3.22 Å, 4 Se at 3.28 Å and 4 Tl at 3.68 Å [TlCl₂Se₄ octahedron, angles 79 to 101°]", "Tl2": "3 Se (1 at 3.02, 1 at 3.12 and 1 at 3.35 Å), 1 Cl at 3.17 Å and 5 Tl at 3.59 to 3.68 Å", "Se": "8 Tl at 3.02 to 3.35 Å", "Cl": "6 Tl (4 at 3.17, 1 at 3.18 and 1 at 3.22 Å)"}, "lowest_mixture_of_other_formulas": [{"formula": "Tl2Se", "space_group": "P3", "share_of_atoms": 0.75, "formation_energy_eV_per_atom": -0.424, "structure_is_by_analogy": true}, {"formula": "TlCl", "space_group": "Pm-3m", "share_of_atoms": 0.25, "formation_energy_eV_per_atom": -1.214, "structure_is_from": "the Materials Project"}], "energy_above_that_mixture_meV_per_atom": -12}, "measured": ["Measured on Tl5Se2Cl (phase not stated): formation enthalpy -421.6 kJ/mol (298 K, EMF)."], "notes_on_the_results": {"notes": ["With a gap as narrow as this crystal's, r²SCAN+rVV10 can put the wrong valley lowest, as it does in Ge.", "Through its 4 Se and 2 Cl, Tl1 shares faces with 4 Tl, edges with 4 Tl, and corners with 18 Tl (Tl–Cl/Se–Tl 102 to 180°). Through its 3 Se and 1 Cl, Tl2 shares faces with 2 Tl, edges with 5 Tl, and corners with 10 Tl (Tl–Se/Cl–Tl 100 to 155°).", "Learned potentials relaxed some other structures of this formula and put them higher, and DFT didn't calculate them, so one may still be lower. The nearest is in space group I4/mcm, and is estimated to lie about 5 meV per atom higher.", "The relaxed crystal is itself among the listed phases, one from the Materials Project, and the Materials Project or the COD lists a sample in its space group.", "No moments survive from a start with parallel spins.", "The band gap is direct, at Γ.", "Spin–orbit coupling changes the gap by at most a third, and on average narrows the direct gaps by under a third of the least one, so the bands are taken not to be inverted by it. Its band edges weren't searched for again with spin–orbit coupling, so its gap with that may be too wide."], "on_the_method": {"known_error": "On compounds with a large volume per atom in our tests, it missed measured formation enthalpies by 0.06 eV per atom and volumes by 1.7% on average. Its competing phases and elements may have used any of our builds. Put on one zero, their energies agreed within 0.13 meV per atom in nine of ten, but about one magnetic run in fifty ended in another state."}}, "run_times": {"relaxation_and_ground_state": ["The learned potential PET-MAD, first guess at the structure, which DFT may not use (32 atoms): 11 s on 4 vCPUs (AMD EPYC).", "Our DFT code, r²SCAN+rVV10 single point (32 atoms, 18 k-points, spin-polarised): 24 s on 16 vCPUs (AMD EPYC).", "Our DFT code, r²SCAN+rVV10 single point (32 atoms, 18 k-points): 23 s on 4 vCPUs (AMD EPYC).", "Our DFT code, r²SCAN+rVV10 relaxation, 2 runs (32 atoms, 36 k-points): 13 s (2 steps) and 29 s (7 steps) on 16 vCPUs (AMD EPYC).", "Our DFT code, r²SCAN+rVV10 single point with band energies, 2 runs (32 atoms, 36 k-points): 13 s (bands at 3 k-points) and 36 s (bands at 42 k-points) on 16 vCPUs (AMD EPYC).", "Our DFT code, r²SCAN+rVV10+SOC single point with band energies, 2 runs (32 atoms, 18 k-points, bands at 10 k-points): 43 to 46 s each on 16 vCPUs (AMD EPYC).", "Together these used 57 vCPU-minutes."]}}